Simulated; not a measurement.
{"property": "migration barrier of a dopant or an impurity", "host": "GaSb", "host_structure": "zinc-blende", "guest": "P", "defect": "interstitial P", "charge": 1, "unpaired_electrons": 0, "choice_of_charge": "A rough first look in r²SCAN tried the charges +3, +1, 0 and −1, and set aside +3, for which it had no lowest form that held its carriers. This one was taken as the lowest of the rest over part of the gap. It needn't be the stable one at a given Fermi level.", "definition": "The highest point of the lowest path that was found on which the guest can travel without end in at least one direction, counted from the defect's lowest form (a form is a relaxed local minimum), at a fixed charge and spin. As for diffusion in equilibrium, the path needn't pass through that form, though a guest that starts there has to get out of it first. The guest may take a host atom's site while that atom stays beside it (within 3.3 Å for the lowest form, unless the path has a lower one, and about 4.7 Å on the way, or 0.3 Å more in the larger cell). It leaves out the energy to form the defect, and any trapping at others.", "method": "Plane-wave PAW DFT in our DFT code, on the host's r²SCAN lattice, with the supercell fixed and all atoms free. Forms were relaxed from many starts and joined by climbing-image elastic bands, in r²SCAN at 420 eV, in 64 sites with 2×2×2 k-points. The search then went on from its low forms and hops in 128 sites with one mean-value k-point. In all it took 104 relaxations and 67 bands in r²SCAN. r²SCAN's barrier is from single points on the deciding structures, at 520 eV with 2×2×2 k-points. HSE06's adds to each of those the change from r²SCAN to HSE06 in the 64-site cell, where both relaxed the forms and the bands. HSE06 had no search of its own. The barrier has no spin polarisation. Single points at 420 eV, with the searches' k-points, then tested the lowest form and the highest saddle against r²SCAN's triplet and, if that lay under 2.5 eV above, against a start with opposite spins. Warnings about magnetism can come from those. A charged cell has a uniform background, and no correction, which would nearly cancel in a barrier. There is no zero-point, thermal, spin–orbit or added dispersion term.", "known_errors": "Against measured barriers of interstitials, r²SCAN missed 13 in covalent semiconductors, mostly silicon, by 0.11 eV on average (at worst 0.75 too low); 5 of H, Li and He in TiO₂, SnO₂ and In₂O₃ by 0.42 eV on average (at worst 1.15 too low); and 10 loosely measured ones, most in nitrides, by 0.43 eV on average (at worst 1.15 too low). HSE06 did about as well. None was of a halogen or in HfO₂, ZrO₂ or Al₂O₃, and a measured barrier can include trapping or be along a harder direction. The search can miss a lower form or path. A second one, with other random starts and twice the effort, moved 3 of 97 barriers by over 0.1 eV. VASP, on the same structures, came within 0.02 eV of 18 r²SCAN barriers of closed-shell defects in hosts with a gap, on average, and 0.11 at worst.", "migration_barrier_eV": {"r2SCAN": 0.63, "HSE06": 0.71}, "r2SCAN_barrier_is_for_travel": "in all three dimensions", "directions": {"about": "These are r²SCAN's as relaxed, and those by extent count from form A. Directions and planes are in the conventional cell, and stand for their equivalents, which together may span more dimensions than one path does. All but the lowest had a lighter search, and so are upper bounds.", "r2SCAN_barriers_by_extent_of_travel_eV": {"in all three dimensions": 0.71}}, "path": {"about": "Structures and energies here are r²SCAN's as relaxed, before the final single points, and energies count from form A. A letter stands for all of a form's copies by symmetry, and a hop may be taken either way. Up to five of the lowest forms are listed, with those on the path. Other atoms than those named may lie well off their sites. A hop's end can differ from its form's energy, since with few k-points the copies do, and since nearly alike structures count as one form.", "forms": {"A": {"r2SCAN_energy_eV": 0.0, "is": "P between the sites. Nearest to the guest are 1 Ga at 2.26 Å and 2 Sb at 2.53 Å."}, "B": {"r2SCAN_energy_eV": 0.26, "is": "P between the sites. Nearest to the guest are 3 Sb at 2.60 to 2.68 Å and 3 Ga at 2.60 to 2.72 Å."}, "C": {"r2SCAN_energy_eV": 0.53, "is": "P 0.6 Å from a site of Sb, with a displaced Sb atom 2.5 Å from it. Nearest to the guest are 3 Ga at 2.39 to 2.47 Å and 1 Sb at 2.53 Å."}, "D": {"r2SCAN_energy_eV": 0.63, "is": "P between the sites, with a displaced Sb atom 2.5 Å from it. Nearest to the guest are 3 Ga at 2.39 to 2.62 Å and 1 Sb at 2.46 Å."}}, "hops": [{"hop": 1, "between": ["A", "D"], "largest_moves": "P by 1.7 Å and Sb by 1.4 Å", "r2SCAN_energies_along_it_eV": [0.0, 0.08, 0.26, 0.4, 0.52, 0.58, 0.59]}, {"hop": 2, "between": ["A", "B"], "largest_moves": "P by 0.9 Å", "r2SCAN_energies_along_it_eV": [0.04, 0.06, 0.25, 0.38, 0.43]}, {"hop": 3, "between": ["A", "A"], "largest_moves": "Ga by 1.3 Å and P by 1.0 Å", "r2SCAN_energies_along_it_eV": [0.04, 0.2, 0.71, 0.21, 0.04], "is_the_highest": true}], "a_sequence_of_hops_that_repeats": [1, 1, 2, 2, 3], "at_the_highest_saddle": "Nearest to the guest are 1 Ga at 2.21 Å and 1 Sb at 2.49 Å."}, "r2SCAN_as_relaxed_by_sites_in_the_supercell_eV": {"64": 0.61, "128": 0.71, "64, for the larger cell's form and saddle": 0.61}, "structures": {"about": "The cells are the host's r²SCAN ones. The atoms are those within 4.5 Å of the guest, in Å from it, as r²SCAN relaxed them. The saddle needn't lie beside the lowest form.", "space_group": "F-43m (216)", "conventional_cell_ang": [[6.132, 0.0, 0.0], [0.0, 6.132, 0.0], [0.0, 0.0, 6.132]], "supercell_ang": [[0.0, 12.265, 12.265], [12.265, 0.0, 12.265], [12.265, 12.265, 0.0]], "lowest_form": ["P 0.00 0.00 0.00", "Ga 2.12 -0.55 0.54", "Sb -0.48 0.90 2.31", "Sb -0.49 -2.31 -0.91", "Ga -1.87 2.50 0.68", "Ga -1.87 -0.68 -2.50", "Sb -3.30 0.87 -0.88", "Ga 1.37 2.35 -2.35", "Sb 3.31 1.06 -1.05", "Sb -0.17 0.83 -3.89", "Sb -0.17 3.89 -0.83", "Ga -1.83 -3.82 0.78", "Ga -1.83 -0.78 3.82", "Sb 2.99 -2.25 2.25"], "highest_saddle": ["P 0.00 0.00 0.00", "Ga 0.23 1.55 -1.56", "Sb 2.23 -0.77 0.77", "Sb -1.22 2.81 0.40", "Sb -1.22 -0.41 -2.81", "Ga 0.49 -2.18 2.18", "Ga -2.60 1.10 1.95", "Ga -2.60 -1.95 -1.10", "Sb -1.06 -0.45 3.49", "Sb -1.06 -3.49 0.45", "Sb -4.14 -0.41 0.40", "Ga 3.55 1.17 2.02", "Ga 3.55 -2.02 -1.17", "Sb 2.10 2.78 -2.78"]}, "warnings_in_any_run_including_those_set_aside": {"cutoff_below_recommended": "The cutoff of 420 eV is below the recommended 500 eV.", "lost_moment": "An atom or the cell lost its initial magnetic moment.", "barrier_in_doubt": "The path is highest at an end point, so it has no barrier, to the accuracy of force_tolerance.", "neb_end_point": "The last end point is at least 0.297 eV higher than another geometry on the same side of the energy maximum, so the barrier from this end point is underestimated."}, "run_times": ["a first look at one charge, with several r²SCAN relaxations side by side, in our DFT code (65 atoms): 1,082 s on 16 vCPUs (AMD EPYC).", "a stretch of the search, which is many r²SCAN relaxations and elastic bands, in our DFT code, 9 runs (65 to 129 atoms): 1,165 to 6,569 s each on 16 vCPUs (AMD EPYC).", "r²SCAN single point, in our DFT code, 2 runs (65 atoms): 78 to 117 s each on 16 vCPUs (AMD EPYC).", "r²SCAN single point, at the higher cutoff and on the finer mesh, in our DFT code, 5 runs (129 atoms): 215 to 306 s each on 16 vCPUs (AMD EPYC).", "relaxations in r²SCAN and then in HSE06, in our DFT code (65 atoms): 396 s on 16 vCPUs (AMD EPYC).", "elastic bands in r²SCAN and then in HSE06, with their ends' relaxations, in our DFT code, 4 runs (65 atoms): 887 to 2,687 s each on 32 vCPUs (AMD EPYC).", "HSE06 single point, in our DFT code (65 atoms): 342 s on 16 vCPUs (AMD EPYC).", "r²SCAN single points that test a closed shell against spin-polarised states, in our DFT code (129 atoms): 484 s on 16 vCPUs (AMD EPYC).", "r²SCAN and HSE06 single points that test a closed shell against spin-polarised states, in our DFT code, 2 runs (65 atoms): 2,286 to 2,299 s each on 16 vCPUs (AMD EPYC)."]}